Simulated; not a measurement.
{"formula": "C17H14ClNO2", "space_group": "P-1", "property": "band gap", "method": {"name": "HSE06, without phonons or spin–orbit coupling, but for the values that name the coupling", "program": "dft", "known_error": ""}, "notes": ["Coordinates of k are in the reciprocal axes of the conventional cell."], "structure": {"cell": {"a": 5.795, "b": 6.916, "c": 17.184, "alpha": 93.9, "beta": 98.11, "gamma": 95.2}, "sites": [["C", "2i", 0.0095, 0.222, 0.2892], ["C", "2i", 0.0728, 0.7704, 0.7904], ["C", "2i", 0.0798, 0.3006, 0.1605], ["C", "2i", 0.076, 0.2842, 0.7215], ["C", "2i", 0.1007, 0.2471, 0.5744], ["C", "2i", 0.1511, 0.7327, 0.453], ["C", "2i", 0.1795, 0.2358, 0.6572], ["C", "2i", 0.2322, 0.2443, 0.7891], ["C", "2i", 0.2294, 0.257, 0.8707], ["C", "2i", 0.242, 0.2853, 0.3196], ["C", "2i", 0.31, 0.3708, 0.1896], ["C", "2i", 0.3429, 0.2651, 0.4034], ["C", "2i", 0.3891, 0.3629, 0.2693], ["C", "2i", 0.3885, 0.8916, 0.1936], ["C", "2i", 0.3959, 0.8789, 0.1128], ["C", "2i", 0.4167, 0.1953, 0.9188], ["C", "2i", 0.424, 0.1715, 0.7596], ["H", "2i", 0.09, 0.6565, 0.2794], ["H", "2i", 0.108, 0.8351, 0.6721], ["H", "2i", 0.0846, 0.3131, 0.8953], ["H", "2i", 0.1677, 0.6108, 0.4898], ["H", "2i", 0.2298, 0.8641, 0.4895], ["H", "2i", 0.2523, 0.8221, 0.8145], ["H", "2i", 0.2504, 0.7134, 0.4043], ["H", "2i", 0.2451, 0.9499, 0.2183], ["H", "2i", 0.2542, 0.9293, 0.0737], ["H", "2i", 0.4253, 0.4294, 0.1505], ["H", "2i", 0.4182, 0.2033, 0.9821], ["H", "2i", 0.4383, 0.1351, 0.4075], ["H", "2i", 0.4655, 0.3926, 0.4267], ["H", "2i", 0.4304, 0.5842, 0.7076], ["O", "2i", 0.1577, 0.2474, 0.4499], ["O", "2i", 0.3939, 0.1679, 0.6792], ["N", "2i", 0.2576, 0.237, 0.5281], ["Cl", "2i", 0.0192, 0.7016, 0.9399]], "relaxed_in": "r²SCAN+rVV10", "starting_structure": "a measured one from the Crystallography Open Database"}, "values": {"band_gap_eV": 3.52, "gap_type": "indirect", "valence_top_at": "zone-boundary point k = (0.5, 0, 0)", "conduction_bottom_at": "zone-boundary point k = (0, 0, 0.5)", "least_direct_gap_eV": 3.57, "least_direct_gap_at": "Γ", "band_gap_with_spin_orbit_eV": 3.52}, "ground_state": {"method": "r²SCAN+rVV10", "program": "dft", "energy_above_hull_meV_per_atom": 291, "band_gap_eV": 2.76, "magnetic_order": "none"}, "notes_on_the_results": {"notes": ["Spin–orbit coupling doesn't change the gap in r²SCAN on this structure, and so is taken not to change HSE06's."]}, "run_times": {"this_property": ["HSE06 single point with band energies (70 atoms, 16 k-points, bands at 4 k-points): 67 s on 32 vCPUs (Intel Xeon).", "r²SCAN single point, 2 runs (70 atoms): 8 s (16 k-points) and 36 s (70 k-points) on 16 vCPUs.", "r²SCAN single point with band energies, 2 runs (70 atoms, 16 k-points): 18 s (bands at 36 k-points) and 26 s (bands at 74 k-points) on 16 vCPUs (AMD EPYC).", "r²SCAN+SOC single point with band energies (70 atoms, 16 k-points, with a search for the band edges over many further k-points): 24 s on 16 vCPUs (AMD EPYC).", "Together these used 66 vCPU-minutes.", "Of these, the runs added for a study of the band edges with spin–orbit coupling (methods run: r²SCAN, r²SCAN+SOC) used 30 vCPU-minutes.", "A calculation may also rest on runs that weren't added for it."]}}